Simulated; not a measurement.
{"series": "Hyperfine couplings: oxygen vacancies in amorphous In–Ga–Zn oxides with In:Ga = 5:1", "what_changes": "Zn's share of the cations, and the rate of cooling where the members' names differ in it", "about": "These values are gathered from the members' own records, and the series may have further members that aren't given here. A pair of members is compared in the methods that have both. The methods disagree on it if two put it in opposite orders, each by more than any stated margin, and it's otherwise too close to tell if one is within that margin. Signs are counted likewise. A percentage is null where the mean size is within the margin. Agreement between methods doesn't show that they're right.", "quantities": [{"quantity": "the mean over a film of the standard deviation of the whole ESR pattern at charge +1, in mT", "methods_and_checks": ["Plane-wave PAW DFT in VASP 6.6.1, with the potentials In_d, Ga_d_GW, Zn, O and H, at 450 eV, in a periodic amorphous cell of about 72 metal atoms, made self-consistent at the one k-point (¼, ¼, ¼). Each run begins with a rough one in PBEsol, which in a charged cell gives a BRMIX warning, as it starts from neutral atoms. Every run is a single point at a structure that r²SCAN relaxed in our DFT code, in a cell that a learned potential had quenched. A defect's structure is a minimum from a search about one site. It needn't be the lowest there, nor its charge the stable one. The cell has one defect for about 100 O, and a uniform background cancels any charge. Its O are matched to the perfect film's by the least movement, which also names any vacant site, and a distance from the defect is from the nearest of that site and its H. r²SCAN and LAK are meta-GGAs, and HSE06 is a screened hybrid. A hyperfine coupling, as ESR or ENDOR sees it, is between the cell's one unpaired electron and a nucleus, with the atoms at rest, scalar relativity and no spin–orbit coupling. It has an isotropic (Fermi contact) part and a dipolar one, and its principal values include both. The core's polarisation is included for O, and left out for the metals. The nuclear g-factors are 5.586 for ¹H, −0.758 for ¹⁷O, 1.231 for ¹¹⁵In, 1.344 for ⁶⁹Ga and 0.350 for ⁶⁷Zn, from PySCF's table. An atom's spin is that within its own sphere, so the atoms' spins add up to less than one, and H's small sphere holds only about 37% of a neutral H atom's. The spread is the share of the atoms over which the spin lies, by the participation ratio of their spins' sizes. The pattern's standard deviation is that in field of all the ESR lines together, resolved splittings included, from the couplings of all the cell's In, Ga and H, taken as those isotopes, over all directions, at a g of 2 and in a much greater field. It isn't one line's width, and where one nucleus gives most of it, ESR may see separate lines. In, Ga and Zn count as bonded to O within 2.65, 2.35 and 2.5 Å, and to H within 2.45, 2.2 and 2.25, and H to O within 1.3. Such a form is almost never the stable one, and many sites have none. Of about 2,100, 99% lay over the mean of the two neighbouring charges in HSE06, and a neutral H atom by 1.7 to 3.2 eV. In eight small radicals in r²SCAN, each element's largest principal values were on average within 3% of those of PySCF with all electrons. In another, whose spin lies in a p orbital of O, r²SCAN's isotropic part there was 50% too large, and HSE06's 4%. At a Zn with spin in its d shell, the core's term that is left out can exceed the isotropic coupling. In six defects' cells in r²SCAN, four k-points moved the largest isotropic coupling by at most 3%, though in three the gap closed, so a larger cell, which wasn't tried, might not hold the electron so. LAK's and HSE06's values are at r²SCAN's structure, and would differ at their own. No second code has repeated a film. Against the largest principal values at ten nuclei, of interstitial Zn in ZnSe, H in CaF₂, muonium in MgO and the radicals ZnH, GaO and InO, HSE06's median miss was 5%, with eight within 30%, which passes our bars of 15% and three quarters. r²SCAN's was 5%, and LAK's 6%. But the only Ga and In among them, in GaO and InO, were 46 and 68% too small in HSE06, 30 and 44% in r²SCAN, and 10 and 12% in LAK. We found no measured coupling of a vacancy, or in a film. Sites with no such form, which can be most of them, give no value. Two sites that lead to one form count once, and a quantity is over those that have it in all its methods. The methods share their atoms, so they can agree on a difference that is only the sample's scatter."], "members": [{"member": "In:Ga:Zn = 5:1:3, cooled at 10 K/ps", "note": "Over 15 values, with a standard error of about 34.3. In 13, the form is shallow in r²SCAN, and may ionise in a larger cell. In 2, the form relaxes to another structure in HSE06. In 1, the form relaxes to another structure in HSE06, and ionises. In 1, the form lies over another that a wider search found at its site.", "r²SCAN": 167.8, "LAK": 166.3, "HSE06": 182.0}, {"member": "In:Ga:Zn = 5:1:6, cooled at 10 K/ps", "note": "Over 20 values, with a standard error of about 31.2. In 14, the form is shallow in r²SCAN, and may ionise in a larger cell. In 1, the form is a separate and much higher structure. In 1, the form relaxes to another structure in HSE06. In 1, the form lies over another that a wider search found at its site.", "r²SCAN": 182.2, "LAK": 188.4, "HSE06": 199.8}], "agreement": {"margin": 48.6, "all methods": {"on_each_member's_sign": {"agree": 2, "disagree": 0}, "on_each_pair's_order": {"agree": 0, "disagree": 0, "too_close_to_tell": 1}}, "LAK against r²SCAN": {"on_each_member's_sign": {"agree": 2, "disagree": 0}, "on_each_pair's_order": {"agree": 0, "disagree": 0, "too_close_to_tell": 1}, "mean_difference": 2.35, "mean_absolute_difference_as_percent_of_the_mean_size": 2.2, "mean_absolute_difference_in_changes_between_members_as_percent_of_their_mean_size": null}, "HSE06 against r²SCAN": {"on_each_member's_sign": {"agree": 2, "disagree": 0}, "on_each_pair's_order": {"agree": 0, "disagree": 0, "too_close_to_tell": 1}, "mean_difference": 15.9, "mean_absolute_difference_as_percent_of_the_mean_size": 9.1, "mean_absolute_difference_in_changes_between_members_as_percent_of_their_mean_size": null}}}, {"quantity": "the mean over a film of ¹¹⁵In's isotropic coupling at the metal with the most spin at charge +1, in MHz", "methods_and_checks": ["Plane-wave PAW DFT in VASP 6.6.1, with the potentials In_d, Ga_d_GW, Zn, O and H, at 450 eV, in a periodic amorphous cell of about 72 metal atoms, made self-consistent at the one k-point (¼, ¼, ¼). Each run begins with a rough one in PBEsol, which in a charged cell gives a BRMIX warning, as it starts from neutral atoms. Every run is a single point at a structure that r²SCAN relaxed in our DFT code, in a cell that a learned potential had quenched. A defect's structure is a minimum from a search about one site. It needn't be the lowest there, nor its charge the stable one. The cell has one defect for about 100 O, and a uniform background cancels any charge. Its O are matched to the perfect film's by the least movement, which also names any vacant site, and a distance from the defect is from the nearest of that site and its H. r²SCAN and LAK are meta-GGAs, and HSE06 is a screened hybrid. A hyperfine coupling, as ESR or ENDOR sees it, is between the cell's one unpaired electron and a nucleus, with the atoms at rest, scalar relativity and no spin–orbit coupling. It has an isotropic (Fermi contact) part and a dipolar one, and its principal values include both. The core's polarisation is included for O, and left out for the metals. The nuclear g-factors are 5.586 for ¹H, −0.758 for ¹⁷O, 1.231 for ¹¹⁵In, 1.344 for ⁶⁹Ga and 0.350 for ⁶⁷Zn, from PySCF's table. An atom's spin is that within its own sphere, so the atoms' spins add up to less than one, and H's small sphere holds only about 37% of a neutral H atom's. The spread is the share of the atoms over which the spin lies, by the participation ratio of their spins' sizes. The pattern's standard deviation is that in field of all the ESR lines together, resolved splittings included, from the couplings of all the cell's In, Ga and H, taken as those isotopes, over all directions, at a g of 2 and in a much greater field. It isn't one line's width, and where one nucleus gives most of it, ESR may see separate lines. In, Ga and Zn count as bonded to O within 2.65, 2.35 and 2.5 Å, and to H within 2.45, 2.2 and 2.25, and H to O within 1.3. Such a form is almost never the stable one, and many sites have none. Of about 2,100, 99% lay over the mean of the two neighbouring charges in HSE06, and a neutral H atom by 1.7 to 3.2 eV. In eight small radicals in r²SCAN, each element's largest principal values were on average within 3% of those of PySCF with all electrons. In another, whose spin lies in a p orbital of O, r²SCAN's isotropic part there was 50% too large, and HSE06's 4%. At a Zn with spin in its d shell, the core's term that is left out can exceed the isotropic coupling. In six defects' cells in r²SCAN, four k-points moved the largest isotropic coupling by at most 3%, though in three the gap closed, so a larger cell, which wasn't tried, might not hold the electron so. LAK's and HSE06's values are at r²SCAN's structure, and would differ at their own. No second code has repeated a film. Against the largest principal values at ten nuclei, of interstitial Zn in ZnSe, H in CaF₂, muonium in MgO and the radicals ZnH, GaO and InO, HSE06's median miss was 5%, with eight within 30%, which passes our bars of 15% and three quarters. r²SCAN's was 5%, and LAK's 6%. But the only Ga and In among them, in GaO and InO, were 46 and 68% too small in HSE06, 30 and 44% in r²SCAN, and 10 and 12% in LAK. We found no measured coupling of a vacancy, or in a film. Sites with no such form, which can be most of them, give no value. Two sites that lead to one form count once, and a quantity is over those that have it in all its methods. The methods share their atoms, so they can agree on a difference that is only the sample's scatter."], "members": [{"member": "In:Ga:Zn = 5:1:3, cooled at 10 K/ps", "note": "Over 7 values, with a standard error of about 500. In 7, the form is shallow in r²SCAN, and may ionise in a larger cell. In 1, the form relaxes to another structure in HSE06, and ionises. In 1, the form relaxes to another structure in HSE06.", "r²SCAN": 2446.0, "LAK": 2489.0, "HSE06": 2645.0}, {"member": "In:Ga:Zn = 5:1:6, cooled at 10 K/ps", "note": "Over 11 values, with a standard error of about 298. In 7, the form is shallow in r²SCAN, and may ionise in a larger cell. In 1, the form is a separate and much higher structure. In 1, the form relaxes to another structure in HSE06.", "r²SCAN": 2663.0, "LAK": 2804.0, "HSE06": 2939.0}], "agreement": {"margin": 708.0, "all methods": {"on_each_member's_sign": {"agree": 2, "disagree": 0}, "on_each_pair's_order": {"agree": 0, "disagree": 0, "too_close_to_tell": 1}}, "LAK against r²SCAN": {"on_each_member's_sign": {"agree": 2, "disagree": 0}, "on_each_pair's_order": {"agree": 0, "disagree": 0, "too_close_to_tell": 1}, "mean_difference": 92.0, "mean_absolute_difference_as_percent_of_the_mean_size": 3.6, "mean_absolute_difference_in_changes_between_members_as_percent_of_their_mean_size": null}, "HSE06 against r²SCAN": {"on_each_member's_sign": {"agree": 2, "disagree": 0}, "on_each_pair's_order": {"agree": 0, "disagree": 0, "too_close_to_tell": 1}, "mean_difference": 238.0, "mean_absolute_difference_as_percent_of_the_mean_size": 9.3, "mean_absolute_difference_in_changes_between_members_as_percent_of_their_mean_size": null}}}, {"quantity": "the mean over a film of ⁶⁷Zn's isotropic coupling at the metal with the most spin at charge +1, in MHz", "methods_and_checks": ["Plane-wave PAW DFT in VASP 6.6.1, with the potentials In_d, Ga_d_GW, Zn, O and H, at 450 eV, in a periodic amorphous cell of about 72 metal atoms, made self-consistent at the one k-point (¼, ¼, ¼). Each run begins with a rough one in PBEsol, which in a charged cell gives a BRMIX warning, as it starts from neutral atoms. Every run is a single point at a structure that r²SCAN relaxed in our DFT code, in a cell that a learned potential had quenched. A defect's structure is a minimum from a search about one site. It needn't be the lowest there, nor its charge the stable one. The cell has one defect for about 100 O, and a uniform background cancels any charge. Its O are matched to the perfect film's by the least movement, which also names any vacant site, and a distance from the defect is from the nearest of that site and its H. r²SCAN and LAK are meta-GGAs, and HSE06 is a screened hybrid. A hyperfine coupling, as ESR or ENDOR sees it, is between the cell's one unpaired electron and a nucleus, with the atoms at rest, scalar relativity and no spin–orbit coupling. It has an isotropic (Fermi contact) part and a dipolar one, and its principal values include both. The core's polarisation is included for O, and left out for the metals. The nuclear g-factors are 5.586 for ¹H, −0.758 for ¹⁷O, 1.231 for ¹¹⁵In, 1.344 for ⁶⁹Ga and 0.350 for ⁶⁷Zn, from PySCF's table. An atom's spin is that within its own sphere, so the atoms' spins add up to less than one, and H's small sphere holds only about 37% of a neutral H atom's. The spread is the share of the atoms over which the spin lies, by the participation ratio of their spins' sizes. The pattern's standard deviation is that in field of all the ESR lines together, resolved splittings included, from the couplings of all the cell's In, Ga and H, taken as those isotopes, over all directions, at a g of 2 and in a much greater field. It isn't one line's width, and where one nucleus gives most of it, ESR may see separate lines. In, Ga and Zn count as bonded to O within 2.65, 2.35 and 2.5 Å, and to H within 2.45, 2.2 and 2.25, and H to O within 1.3. Such a form is almost never the stable one, and many sites have none. Of about 2,100, 99% lay over the mean of the two neighbouring charges in HSE06, and a neutral H atom by 1.7 to 3.2 eV. In eight small radicals in r²SCAN, each element's largest principal values were on average within 3% of those of PySCF with all electrons. In another, whose spin lies in a p orbital of O, r²SCAN's isotropic part there was 50% too large, and HSE06's 4%. At a Zn with spin in its d shell, the core's term that is left out can exceed the isotropic coupling. In six defects' cells in r²SCAN, four k-points moved the largest isotropic coupling by at most 3%, though in three the gap closed, so a larger cell, which wasn't tried, might not hold the electron so. LAK's and HSE06's values are at r²SCAN's structure, and would differ at their own. No second code has repeated a film. Against the largest principal values at ten nuclei, of interstitial Zn in ZnSe, H in CaF₂, muonium in MgO and the radicals ZnH, GaO and InO, HSE06's median miss was 5%, with eight within 30%, which passes our bars of 15% and three quarters. r²SCAN's was 5%, and LAK's 6%. But the only Ga and In among them, in GaO and InO, were 46 and 68% too small in HSE06, 30 and 44% in r²SCAN, and 10 and 12% in LAK. We found no measured coupling of a vacancy, or in a film. Sites with no such form, which can be most of them, give no value. Two sites that lead to one form count once, and a quantity is over those that have it in all its methods. The methods share their atoms, so they can agree on a difference that is only the sample's scatter."], "members": [{"member": "In:Ga:Zn = 5:1:3, cooled at 10 K/ps", "note": "Over 4 values, with a standard error of about 38. In 4, the form is shallow in r²SCAN, and may ionise in a larger cell. In 1, the form lies over another that a wider search found at its site.", "r²SCAN": 310.0, "LAK": 324.0, "HSE06": 315.0}, {"member": "In:Ga:Zn = 5:1:6, cooled at 10 K/ps", "note": "Over 4 values, with a standard error of about 27. In 4, the form is shallow in r²SCAN, and may ionise in a larger cell.", "r²SCAN": 192.0, "LAK": 193.0, "HSE06": 200.0}], "agreement": {"margin": 54.0, "all methods": {"on_each_member's_sign": {"agree": 2, "disagree": 0}, "on_each_pair's_order": {"agree": 1, "disagree": 0}}, "LAK against r²SCAN": {"on_each_member's_sign": {"agree": 2, "disagree": 0}, "on_each_pair's_order": {"agree": 1, "disagree": 0}, "mean_difference": 7.5, "mean_absolute_difference_as_percent_of_the_mean_size": 3.0, "mean_absolute_difference_in_changes_between_members_as_percent_of_their_mean_size": 11.0}, "HSE06 against r²SCAN": {"on_each_member's_sign": {"agree": 2, "disagree": 0}, "on_each_pair's_order": {"agree": 1, "disagree": 0}, "mean_difference": 6.5, "mean_absolute_difference_as_percent_of_the_mean_size": 2.6, "mean_absolute_difference_in_changes_between_members_as_percent_of_their_mean_size": 2.5}}}, {"quantity": "the mean over a film of ⁶⁹Ga's isotropic coupling at the metal with the most spin at charge +1, in MHz", "methods_and_checks": ["Plane-wave PAW DFT in VASP 6.6.1, with the potentials In_d, Ga_d_GW, Zn, O and H, at 450 eV, in a periodic amorphous cell of about 72 metal atoms, made self-consistent at the one k-point (¼, ¼, ¼). Each run begins with a rough one in PBEsol, which in a charged cell gives a BRMIX warning, as it starts from neutral atoms. Every run is a single point at a structure that r²SCAN relaxed in our DFT code, in a cell that a learned potential had quenched. A defect's structure is a minimum from a search about one site. It needn't be the lowest there, nor its charge the stable one. The cell has one defect for about 100 O, and a uniform background cancels any charge. Its O are matched to the perfect film's by the least movement, which also names any vacant site, and a distance from the defect is from the nearest of that site and its H. r²SCAN and LAK are meta-GGAs, and HSE06 is a screened hybrid. A hyperfine coupling, as ESR or ENDOR sees it, is between the cell's one unpaired electron and a nucleus, with the atoms at rest, scalar relativity and no spin–orbit coupling. It has an isotropic (Fermi contact) part and a dipolar one, and its principal values include both. The core's polarisation is included for O, and left out for the metals. The nuclear g-factors are 5.586 for ¹H, −0.758 for ¹⁷O, 1.231 for ¹¹⁵In, 1.344 for ⁶⁹Ga and 0.350 for ⁶⁷Zn, from PySCF's table. An atom's spin is that within its own sphere, so the atoms' spins add up to less than one, and H's small sphere holds only about 37% of a neutral H atom's. The spread is the share of the atoms over which the spin lies, by the participation ratio of their spins' sizes. The pattern's standard deviation is that in field of all the ESR lines together, resolved splittings included, from the couplings of all the cell's In, Ga and H, taken as those isotopes, over all directions, at a g of 2 and in a much greater field. It isn't one line's width, and where one nucleus gives most of it, ESR may see separate lines. In, Ga and Zn count as bonded to O within 2.65, 2.35 and 2.5 Å, and to H within 2.45, 2.2 and 2.25, and H to O within 1.3. Such a form is almost never the stable one, and many sites have none. Of about 2,100, 99% lay over the mean of the two neighbouring charges in HSE06, and a neutral H atom by 1.7 to 3.2 eV. In eight small radicals in r²SCAN, each element's largest principal values were on average within 3% of those of PySCF with all electrons. In another, whose spin lies in a p orbital of O, r²SCAN's isotropic part there was 50% too large, and HSE06's 4%. At a Zn with spin in its d shell, the core's term that is left out can exceed the isotropic coupling. In six defects' cells in r²SCAN, four k-points moved the largest isotropic coupling by at most 3%, though in three the gap closed, so a larger cell, which wasn't tried, might not hold the electron so. LAK's and HSE06's values are at r²SCAN's structure, and would differ at their own. No second code has repeated a film. Against the largest principal values at ten nuclei, of interstitial Zn in ZnSe, H in CaF₂, muonium in MgO and the radicals ZnH, GaO and InO, HSE06's median miss was 5%, with eight within 30%, which passes our bars of 15% and three quarters. r²SCAN's was 5%, and LAK's 6%. But the only Ga and In among them, in GaO and InO, were 46 and 68% too small in HSE06, 30 and 44% in r²SCAN, and 10 and 12% in LAK. We found no measured coupling of a vacancy, or in a film. Sites with no such form, which can be most of them, give no value. Two sites that lead to one form count once, and a quantity is over those that have it in all its methods. The methods share their atoms, so they can agree on a difference that is only the sample's scatter."], "members": [{"member": "In:Ga:Zn = 5:1:3, cooled at 10 K/ps", "note": "Over 4 values, with a standard error of about 170. In 2, the form is shallow in r²SCAN, and may ionise in a larger cell. In 1, the form relaxes to another structure in HSE06.", "r²SCAN": 983.0, "LAK": 1016.0, "HSE06": 1023.0}, {"member": "In:Ga:Zn = 5:1:6, cooled at 10 K/ps", "note": "Over 5 values, with a standard error of about 321. In 3, the form is shallow in r²SCAN, and may ionise in a larger cell. In 1, the form lies over another that a wider search found at its site.", "r²SCAN": 1237.0, "LAK": 1307.0, "HSE06": 1306.0}], "agreement": {"margin": 454.0, "all methods": {"on_each_member's_sign": {"agree": 2, "disagree": 0}, "on_each_pair's_order": {"agree": 0, "disagree": 0, "too_close_to_tell": 1}}, "LAK against r²SCAN": {"on_each_member's_sign": {"agree": 2, "disagree": 0}, "on_each_pair's_order": {"agree": 0, "disagree": 0, "too_close_to_tell": 1}, "mean_difference": 51.5, "mean_absolute_difference_as_percent_of_the_mean_size": 4.6, "mean_absolute_difference_in_changes_between_members_as_percent_of_their_mean_size": null}, "HSE06 against r²SCAN": {"on_each_member's_sign": {"agree": 2, "disagree": 0}, "on_each_pair's_order": {"agree": 0, "disagree": 0, "too_close_to_tell": 1}, "mean_difference": 54.5, "mean_absolute_difference_as_percent_of_the_mean_size": 4.9, "mean_absolute_difference_in_changes_between_members_as_percent_of_their_mean_size": null}}}]}